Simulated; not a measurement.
{"formula": "Ba4Ru3O10", "space_group": "Cmce", "property": "relaxed structure and ground state", "method": {"name": "vdW-DF3-opt2", "program": "VASP 6.6.1", "in_general": "The crystal is relaxed with density functional theory in VASP, a plane-wave PAW code, using vdW-DF3-opt2, a nonlocal van der Waals functional, with spin. DFT starts from a learned potential's guess (PET-MAD or PET-OMat) where that lies near the starting structure, and from the starting structure too where the guess goes far. A few collinear magnetic orders are tried wherever a moment survives, and the relaxation keeps the starting symmetry unless such an order lowers it. All this is at 0 K, for perfectly ordered crystals, without zero-point energy, spin–orbit coupling or a Hubbard U. VASP gives the energies, forces and stresses, and our own optimiser moves the atoms and the cell, with the stress corrected for the finite cutoff.", "caveats": ["The ground state's runs didn't search the filling of the open d or f shell, so a state of lower energy, perhaps with a gap, may have been missed."]}, "values": {"volume_Å3_per_atom": 14.59, "density_g_per_cm3": 6.78, "formation_energy_eV_per_atom": -2.151, "band_gap_eV": 0.06, "least_direct_gap_eV": 0.11, "magnetic_order": "antiferromagnetic", "net_spin_moment_μB_per_formula_unit": 0.0, "largest_atomic_spin_moment_μB": 0.71}, "structure": {"cell": {"a": 5.746, "b": 13.255, "c": 13.029}, "sites": [["Ba", "8f", 0, 0.0358, 0.3618], ["Ba", "8f", 0, 0.2385, 0.1108], ["Ru", "4a", 0, 0, 0], ["Ru", "8f", 0, 0.1245, 0.85], ["O", "8e", 0.25, 0.3761, 0.25], ["O", "8f", 0, 0.0348, 0.1534], ["O", "8f", 0, 0.2296, 0.3542], ["O", "16g", 0.2304, 0.1111, 0.9654]], "relaxed_in": "vdW-DF3-opt2", "starting_structure": "a calculated one from the Materials Project", "before_relaxation": {"space_group": "Cmce", "cell": {"a": 5.823, "b": 13.325, "c": 13.107}, "sites": [["Ba", "8f", 0, 0.0352, 0.3616], ["Ba", "8f", 0, 0.2403, 0.1118], ["Ru", "4a", 0, 0, 0], ["Ru", "8f", 0, 0.1233, 0.8515], ["O", "8e", 0.25, 0.3796, 0.25], ["O", "8f", 0, 0.034, 0.1518], ["O", "8f", 0, 0.2334, 0.353], ["O", "16g", 0.2308, 0.1099, 0.9651]]}}, "notes_on_the_results": {"notes": ["Relaxed Ba₄Ru₃O₁₀: space group Cmce, 34 atoms in the primitive cell, 14.59 Å³ per atom, 6.78 g/cm³", "Neighbours: Ba1 has 10 O at 2.57 to 2.94 Å. Ba2 has 10 O at 2.71 to 3.17 Å [1 more O at 3.37 Å]. Ru1 has 6 O (4 at 2.03 and 2 at 2.05 Å) and 2 Ru at 2.56 Å [RuO₆ octahedron, angles 81 to 99°]. Ru2 has 6 O at 1.93 to 2.11 Å and 1 Ru at 2.56 Å [RuO₆ octahedron, angles 82 to 96°]. O1 has 2 Ru at 1.94 Å (180° apart) and 4 Ba (2 at 2.94 and 2 at 2.95 Å). O2 and O4 have 2 Ru at 2.01 to 2.11 Å (76 to 79° apart) and 4 Ba at 2.71 to 2.91 Å. O3 has 1 Ru at 1.93 Å and 4 Ba (1 at 2.57, 2 at 2.91 and 1 at 3.17 Å). The shortest Ba–Ru distance is 3.42 Å and Ba–Ba 3.72 Å.", "Formation energy: −2.151 eV per atom, from bcc Ba (space group Im-3m), hcp Ru (space group P6_3/mmc) and O₂ molecules.", "Magnetism: antiferromagnetic, with no net moment. Spins are opposed in all of the Ru2–Ru2 pairs at 3.88 Å and in all at 5.12 Å. The spins form alternating (001) layers, 2.6 to 3.9 Å apart. The pairs that O bridges at over 140° are Ru–O–Ru at 3.88 Å (180°), all opposed. The moments within atomic spheres, whose radii are about 0.4 of each atom's shortest bond and so grow with it, are Ru2 ±0.71, O2 ±0.04, O3 ±0.12, O4 ±0.05 μB.", "This is the lowest state found from nine collinear starts. On the structure relaxed from parallel spins, rougher runs with fewer k-points give the states these energies in meV per magnetic atom, by the share of Ru2–Ru2 pairs that are opposed: this order (all at 3.85 Å, all at 5.11 Å and all at 5.91 Å), −25; parallel (0.5 μB on Ru), −11.1; all at 3.85 Å, none at 5.11 Å and none at 5.91 Å (0.4 μB on Ru), −5.8; all at 3.85 Å, none at 5.11 Å and all at 5.91 Å (0.4 μB on Ru), −5.6; no moments, 0. With each relaxed and with the full k-points, this state lies 17.7 meV per magnetic atom below parallel spins. The list leaves out further states, from −4.5 up. The atoms that count as magnetic here are 2/3 of the Ru.", "Band gap (vdW-DF3-opt2): 0.06 eV, indirect, from a point near k = (0.33, 0.92, 0) to the zone-boundary point k = (0.5, 0.5, 0). At their nearest, the two edges' k-points lie 0.27 Å⁻¹ apart. The least direct gap is 0.11 eV, at a point near k = (0.4, 1, 0). Here k is in the reciprocal axes of the conventional cell."]}, "run_times": {"this_calculation": ["The learned potential PET-MAD, first guess at the structure, which DFT may not use (34 atoms): 12 s on 4 vCPUs (AMD EPYC).", "VASP, vdW-DF3-opt2 single point, 13 runs: from 3.5 min (34 atoms, 24 k-points, light settings) to 28 min (68 atoms, 12 k-points, spin-polarised, light settings) on 32 vCPUs, summing to 2.2 h.", "The learned potential PET-OMat, finite-difference Hessian to precondition DFT's relaxation, 4 runs (34 atoms): 12 to 19 s each on 4 vCPUs (AMD EPYC), summing to 58 s.", "VASP, vdW-DF3-opt2 relaxation, 4 runs (34 atoms, 48 k-points, spin-polarised): from 36 min (4 steps) to 2.4 h (6 steps) on 32 vCPUs, summing to 4.9 h.", "VASP, vdW-DF3-opt2 single point with band energies (34 atoms, 120 k-points, bands at 128 k-points, spin-polarised): 74 min on 32 vCPUs (AMD EPYC).", "Together these used 266 vCPU-hours."]}}